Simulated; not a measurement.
{"step": "CH3CC* → CH2CC* + H*", "face": "NiAl(100)", "about": "Part of a network of reactions for the thermal atomic layer deposition of NiAl on itself. The slab was cut from the crystal at rev-vdW-DF2's lattice (a = 2.881 Å), and is 8.6 Å thick, with its lowest 57% of atoms held and Al outermost. In rev-vdW-DF2 its surface energy is 26% above that of the lowest face that was tried, (110), at chemical potentials midway between those of the film's equilibria with its two neighbouring solids. In rev-vdW-DF2's tests of this slab with Cl, CO and an adatom, a finer k-mesh than the energies' moved an energy of adsorption by up to 0.02 eV (1.4%), a wider cell (where the site was the same) by 0.007 eV (0.4%), and more held layers by 0.03 eV (1.9%), where the percentages are of those energies' mean size.", "method": "Plane-wave PAW DFT in our DFT code. rev-vdW-DF2 made the structures and vibrations, from starts that learned potentials proposed, and r²SCAN+rVV10, optB88-vdW and RPBE are single points on those structures. optB88-vdW is close kin to rev-vdW-DF2, so their agreement shows little, and RPBE has no dispersion, so it binds large fragments too weakly. A star marks what is adsorbed. Each fragment is alone in its cell on a clean face, where a film that grows is crowded and rough. Energies are electronic, with no zero-point energy unless they say so. The slab is Al48Ni36, with its lowest 48 atoms held, in a cell of 1.00 nm² by 27.5 Å, with a dipole correction. Its k-mesh is 2×2 shifted for structures and 3×3 shifted for energies, which are extrapolated from a Gaussian smearing of 0.2 eV. Each energy had a search for lower electronic states. rev-vdW-DF2's also tested for a magnet, and the other methods have spin only where it found one. Wavenumbers are with the slab held still, so by the reduced mass the stretch of a bond to one of its atoms is too low, by up to about half where that atom is much the lighter. Reactants and products are each at their lowest found, and apart, from runs that aren't among those timed here. Atoms count as bonded within 1.22 times the sum of their covalent radii plus 0.1 Å, and hollows of different stacking aren't told apart.", "search": "The learned potential PET-MAD began 18 scans and 40 guesses with the bonds half made, and refined the lowest, which it also tried at 24 other places. Another learned potential climbed from 32 copies of the lowest tops. DFT tried 1 of the lowest paths, and a lower one may exist. Moves between sites and conformers are taken to be faster than the step. One calculator jumped between all these structures, which is the likely cause of any warning on its trajectory's energy.", "known_errors": ["Against 15 barriers of small molecules on Ru, Rh, Ir and NiAl, derived from measurements (three are those of functionals that match molecular beams, one of them RPBE), the mean absolute error was 0.41 eV (46% of the mean size) in rev-vdW-DF2, 0.50 (55%) in r²SCAN+rVV10, 0.35 (39%) in optB88-vdW and 0.16 (18%) in RPBE. On average rev-vdW-DF2 put the 7 from the gas 0.56 eV (77%) too low, the 5 splittings on the surface 0.29 eV (31%) too low and the 3 recombinations 0.28 eV (22%) too high. In rev-vdW-DF2, 29 differences between them of over 0.2 eV (0.87 on average) were 58% off, and 86% had the right sign. So rev-vdW-DF2 missed our pass mark (0.2 eV and 25%, with differences under 50% off and 85% right in sign). RPBE met it. Trends between faces are barely tested. No measured case had a halogen, a precursor or a large ligand, or was on Mo or a silicide.", "A random 162 steps were searched again on PET-MAD alone, about three times as hard and from another seed. In rev-vdW-DF2 its top was over 0.1 eV lower (about 14% of a typical barrier) in 24, and that much higher in 11. Only 10 of the lower ones were converged saddles that lead to the products, and those were at most 0.5 eV lower.", "As a test of the program alone, VASP made r²SCAN+rVV10 single points on the same structures for 1099 steps of smaller fragments without spin. Its barriers differed from our DFT code's by a mean 0.004 eV (0.6% of their mean size), and by at most 0.03."], "outcome": "The top is a saddle that was converged on DFT's forces, with a negative curvature along its mode. DFT relaxations from its two sides gave the structures before and after it. Those could stop at 0.05 eV/Å, so either may be a shelf and no true minimum.", "top_above_the_reactants_eV": {"rev-vdW-DF2": 1.2, "r²SCAN+rVV10": 1.18, "optB88-vdW": 1.22, "RPBE": 1.33, "range": "0.15 eV, 12% of their mean size (0.04 eV without RPBE)"}, "reaction_energy_eV": {"rev-vdW-DF2": -0.27, "r²SCAN+rVV10": -0.38, "optB88-vdW": -0.33, "RPBE": -0.13, "range": "0.25 eV, 90% of their mean size (0.11 eV without RPBE)", "signs": "agree"}, "rates": {"about": "By transition-state theory, at kT/h over the highest in free energy of the top and the two sides, with no tunnelling, diffusion or count of equivalent paths. Where two fragments meet, a constant is per site, and is to be multiplied by both coverages. The adsorbate's atoms vibrate harmonically on a rigid slab, with imaginary modes and those under 50 cm⁻¹ raised to that, which understates the entropy of what is loosely bound.", "°C": [200, 300, 400], "forward": {"rev-vdW-DF2_zero_point_change_to_the_top_eV": -0.14, "rev-vdW-DF2_prefactor_over_the_top_at_300_°C_per_s": "2.6e+12", "log10_rate_constant_per_s": {"rev-vdW-DF2": [1.1, 3.1, 4.5], "r²SCAN+rVV10": [1.3, 3.3, 4.7], "optB88-vdW": [1.0, 3.0, 4.4], "RPBE": [-0.2, 2.0, 3.6], "range": [1.5, 1.3, 1.1], "range_without_RPBE": [0.3, 0.3, 0.3]}}, "backward": {"rev-vdW-DF2_zero_point_change_to_the_top_eV": -0.04, "rev-vdW-DF2_prefactor_over_the_top_at_300_°C_per_s": "8.5e+12", "log10_rate_constant_per_s": {"rev-vdW-DF2": [-2.4, 0.3, 2.2], "r²SCAN+rVV10": [-3.4, -0.5, 1.5], "optB88-vdW": [-3.2, -0.4, 1.6], "RPBE": [-2.2, 0.5, 2.4], "range": [1.2, 1.0, 0.9], "range_without_RPBE": [1.0, 0.8, 0.7]}}}, "in_rev-vdW-DF2": {"apart": {"CH3CC*": "C to 4 Al and 1 Ni; C to 2 Al", "CH2CC*": "C to 2 Al and 1 Ni; C to 2 Al; C to 1 Al", "H*": "H to 1 Al"}, "along_the_path": {"before": {"eV_against_the_top_on_the_structures_mesh": -1.16, "parting_C3–H4_Å": 1.1, "bonded": "C to 4 Al and 1 Ni; C to 2 Al"}, "top": {"eV_against_the_top_on_the_structures_mesh": 0.0, "parting_C3–H4_Å": 1.59, "bonded": "C to 2 Al (×2); C to 1 Al; H to 1 Al"}, "after": {"eV_against_the_top_on_the_structures_mesh": -1.33, "parting_C3–H4_Å": 3.48, "bonded": "C to 2 Al and 1 Ni; C to 2 Al; C to 1 Al; H to 1 Al"}}, "at_the_top": {"bonds_to_the_slab_Å": {"C1–Al(s)": [1.97, 1.97], "C2–Al(s)": [2.01, 2.23], "C3–Al(s)": [2.28], "H4–Al(s)": [1.8]}, "own_bonds_Å": {"C1–C2": 1.43, "C2–C3": 1.44, "C3–H5": 1.1, "C3–H6": 1.1}, "bader_charge_e": -2.84, "bader_charges_e": {"C1": -1.47, "C2": -0.83, "C3": -0.22, "H4": -0.41, "H5": 0.04, "H6": 0.06}, "work_function_eV": {"clean": 4.22, "with_it": 4.11}, "largest_move_of_a_slab_atom_Å": 0.15, "wavenumbers_cm-1": "1170i 195 225 243 337 450 512 522 605 933 974 993 1104 1241 1345 1389 2969 3057", "structure_Å": "C1 0.00 0.00 0.88; C2 0.80 1.07 1.38; C3 0.21 2.14 2.16; H4 -0.90 3.02 1.45; H5 0.87 2.93 2.53; H6 -0.59 1.84 2.85; Al(s) -1.79 0.00 0.06; Al(s) 0.68 -1.63 0.01; Al(s) -0.08 2.52 -0.07; Al(s) 2.35 0.94 0.10"}}, "run_times": ["a search for a fragment's poses with the learned potential PET-MAD (90 atoms): 378 s on 16 vCPUs (AMD EPYC).", "a search for a step's saddles with the learned potential PET-MAD (90 atoms): 1,278 s on 16 vCPUs (Intel Xeon).", "rev-vdW-DF2 search for a saddle and its ends in our DFT code, with the learned potential PET-MAD choosing the steps (90 atoms): 522 s on 16 vCPUs (AMD EPYC).", "rev-vdW-DF2 relaxation of a slab in our DFT code (84 atoms): 53 s on 16 vCPUs (Intel Xeon).", "rev-vdW-DF2 single point on a slab in our DFT code, with a search for lower electronic states, 3 runs (84 to 90 atoms): 37 to 268 s each on 16 vCPUs (AMD EPYC, Intel Xeon).", "r²SCAN+rVV10 single point on a slab in our DFT code, with a search for lower electronic states, 2 runs (84 to 90 atoms): 130 to 228 s each on 16 vCPUs (AMD EPYC, Intel Xeon).", "optB88-vdW single point on a slab in our DFT code, with a search for lower electronic states, 2 runs (84 to 90 atoms): 57 to 73 s each on 16 vCPUs (Intel Xeon).", "RPBE single point on a slab in our DFT code, with a search for lower electronic states, 2 runs (84 to 90 atoms): 44 to 76 s each on 16 vCPUs (Intel Xeon).", "searches for saddles and their ends with a learned potential, and not DFT (90 atoms): 25 s on one shared H100.", "rev-vdW-DF2 force constants of an adsorbate by finite differences in our DFT code (90 atoms): 889 s on 16 vCPUs (Intel Xeon)."]}